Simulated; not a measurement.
{"formula": "YTe2S", "space_group": "Cmcm", "property": "optical response and colour of a metal", "method": {"name": "r²SCAN+rVV10", "program": "dft", "known_error": "In our tests on 21 metals, its reflectance near 633 nm missed the measured one by 4 percentage points in the median, but by 19 to 28 in copper, TiN and AuAl₂, and in an earlier test by 38 in VN."}, "notes": ["The spectrum is that of independent particles, without local fields or spin–orbit coupling. The free electrons' damping isn't calculated, but taken as 0.1 eV. The transitions between bands are smeared by 0.1 eV, and their lifetimes, which would smooth peaks and dips, are left out.", "Local fields would change ε most for light polarised perpendicular to its layers.", "The lowest plasmon is taken as the first energy at which ε₁ rises through zero with an ε₂ under 2, or under 5 if that zero is sharp. The strongest peak of energy loss can lie far higher. Over 8 eV ε₁ often grazes zero, so the plasmon can be many eV wide, and another zero could have counted. Its energy hasn't been tested against measurement."], "structure": {"cell": {"a": 4.143, "b": 24.318, "c": 4.246}, "sites": [["Y", "4c", 0, 0.183, 0.25], ["Te", "4c", 0, 0.5767, 0.25], ["Te", "4c", 0, 0.9234, 0.25], ["S", "4c", 0, 0.2938, 0.25]], "relaxed_in": "r²SCAN+rVV10", "starting_structure": "a calculated one from the Alexandria database"}, "values": {"unscreened_plasma_energy_of_free_electrons_eV": 6.76, "least_unscreened_plasma_energy_over_polarisations_eV": 0.3, "polarisation_of_plasmon_and_onset": "along c", "lowest_plasmon_eV": 16.95, "interband_onset_eV": null, "reflectance_percent": {"450 nm": 47, "550 nm": 54, "633 nm": 69, "650 nm": 70}, "permittivity_at_633_nm": {"ε1": -4.9, "ε2": 2.7}, "interband_ε2": {"0.5 eV": 12, "0.75 eV": 15, "1 eV": 13, "1.25 eV": 5.0, "1.5 eV": 2.8, "2 eV": 2.3, "3 eV": 4.0, "5 eV": 8.7}, "plasmonic_quality_−ε1/ε2_at_633_nm": 1.8, "colour_CIELAB": {"L*": 80, "a*": 8, "b*": 13, "C*": 15}, "sunlight_absorbed_by_an_opaque_piece_percent": 38, "daylight_through_a_10_nm_film_percent": 51, "width_of_hyperbolic_range_eV": 2.21, "absorption_of_a_small_sphere_in_water_um2_per_um3": {"400 to 700 nm": 28, "700 to 1350 nm": 0.88}, "mean_interband_ε2_from_800_to_2500_nm": 9.6}, "ground_state": {"method": "r²SCAN+rVV10", "program": "dft", "energy_above_hull_meV_per_atom": 85, "magnetic_order": "none"}, "notes_on_the_results": {"notes": ["A reflectance is a flat surface's at normal incidence, and the colour is that of its mirror reflection in daylight. They and ε are means over polarisations. The film is free-standing, and the sunlight is AM1.5G. The sphere is far smaller than the wavelength, and a value for a range is a mean over photon energy.", "The crystal is so anisotropic that the film is calculated from the whole tensor of ε, and not from its mean. The film's value is the daylight that passes through flat grains which are much wider than the wavelength, averaged over all their orientations, for unpolarised light that falls face on. A single crystal 10 nm thick would pass 38 to 62%, depending on its orientation. A film whose grains are far smaller than its thickness would pass 51%, by Bruggeman's effective medium. We haven't tested either model of the grains against a measured film, and grains of a size between them can give a value outside both.", "The free electrons' plasma energy is 6.76 eV (8.1 along a, 0.3 along b and 8.5 along c). The plasmon is given for light polarised along c, where the crystal conducts best. That polarisation's ε₁ first rises through zero at 3.48 eV, but with an ε₂ of 4.3 that is too damped to count as a plasmon. With such a loss a zero counts only if its width is under a fifth of its energy, and this one's width is 1.20 eV. The lowest zero that is sharp, or has little loss, is the plasmon at 16.95 eV.", "Up to 8 eV, the mean ε₂ of the transitions between bands has local peaks of 17 at 0.8 eV and 11 at 4.7 eV. For light polarised along c, the ε₂ of the transitions between bands is already over 1 at 0.3 eV, the lowest energy that is looked at, so no onset is given. A clear window, in which it stays under 1 just above the plasmon, is looked for only where the plasmon lies under 5 eV.", "At 633 nm, by axis, ε is −13 + 3.4i along a, 11 + 1.9i along b and −13 + 2.8i along c. Depending on the polarisation, it reflects 88% along a, 30% along b and 90% along c, a contrast of 60 points.", "Between 0.5 and 5 eV, a small sphere of it in water absorbs with its most prominent peak at 2.84 eV, where its cross-section for each volume is 49 μm² per μm³ and ε is −2.6 + 3.9i for the polarisation that absorbs most. The sphere's plasmon needs ε₁ near −3.5 and a small ε₂.", "From 0.3 eV, the lowest energy that is looked at, to 2.51 eV the crystal is hyperbolic: ε₁ is negative for one polarisation and positive for another, and in both larger in size than ε₂. The loss matters least at 1.48 eV, where ε is −29 + 7.2i along a, 9.2 + 0.13i along b and −31 + 5.5i along c. Its upper end is set by the negative ε₁, and just beyond it ε is −4.8 + 4.8i along a."]}, "run_times": {"this_property": ["r²SCAN+rVV10 single point with independent-particle optics (8 atoms, 384 k-points, 192-point k-mesh for the optics, 121 bands, k·p interpolation between the k-points): 55 s on 4 vCPUs (AMD EPYC)."]}}